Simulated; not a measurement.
{"series": "Scattering at Mo(211), with an ordered layer", "what_changes": "the layer", "about": "These values are gathered from the members' own records, and the series may have further members that aren't given here. A pair of members is compared in the methods that have both. The methods disagree on it if two put it in opposite orders, each by more than any stated margin, and it's otherwise too close to tell if one is within that margin. Signs are counted likewise. A percentage is null where the mean size is within the margin. Agreement between methods doesn't show that they're right.", "quantities": [{"quantity": "drift_lost", "methods_and_checks": [{"for": ["flat and bare"], "about": "Plane-wave PAW DFT in the DFT code gave the probabilities with which the face reflects each Bloch state at the Fermi level of a half-infinite crystal into each other one. Boltzmann's equation then gave what that costs a current along the face, with the crystal's own band velocities and one mean free path for all states. Nothing is fitted. Each face is flat, and was relaxed in r²SCAN in its smallest repeat. All methods share those structures. Faces and their endings were chosen by their geometry, and not by their energies. drift_lost is 0 for a face that keeps every electron's velocity along it, and 1 for a diffuse one, and it passes 1 where electrons are turned back. One minus it is the specularity that gives a thick film the same resistivity under Fuchs' boundary condition on this crystal's own Fermi surface. That isn't the one that the free-electron formula would fit, nor the share that keeps its wavevector. The added resistivity times the thickness is for one such face on a film that is much thicker than the mean free path, and doesn't depend on that path. Both are means over the current's directions in the face, unless one is named. A point defect's cross-section is the rise in drift_lost over the flat bare face's, times the area for each defect. The atoms are frozen. Left out are roughness on scales beyond the cell, any conduction by surface states or by a covering layer itself, collisions while an electron lingers at the face, and a thin film's own quantised bands. This method missed its lab check. The main method differed from 14 measured rises in resistivity of thin single-crystal films, of 6 elemental metals, by a factor of 1.8 on average (all too low), with a guessed roughness or cover and the other face diffuse. In the one magnet it was over fourfold too low. It differed from 12 measured effects of covering or roughening a face by a factor of 2.0 on average, and on differences between one metal's covers did hardly better than predicting none. Nearly all of those measurements are from one laboratory. No compound has a firm check. Earlier calculations of scattering at faces missed too. For adsorbates in eight small cells, a cutoff of 570 eV, a thicker slab and a denser self-consistent mesh each moved drift_lost by at most 1.5%, four times the summed k-points by at most 3% (but one bare face's by 7%), and a deeper and finer relaxation by at most 6%. Cells 1.5 times as wide moved it by at most 3% for four rough faces and by +13% for an oxidised one, and raised four lone adsorbates' cross-sections by 0 to 23%. A smearing of 0.2 eV can itself change a face's reflections. Quantum wave packets, in tight-binding models fitted to DFT, were run on wide unrelaxed films 4 to 10 nm thick, with a lifetime of 15 fs. Their rise over the bulk's resistivity was the following multiple of this model's for the same finite film: 1.07 to 1.4 for rough Cu(111) and Cu(100), 1.4 to 1.6 for rough Rh(111), 1.6 to 2.4 for rough Mo(100), 0.8 to 0.9 for flat Cu(111), 1.2 to 1.3 for flat Rh(111), and 1.6 to 1.9 for flat Mo(100). On flat Cu(100) they gave a rise of 2 to 4%, where this model gives under 0.5%."}, {"for": ["an ordered layer of H, with one on each of the face's smallest repeats"], "about": "Plane-wave PAW DFT in the DFT code gave the probabilities with which the face reflects each Bloch state at the Fermi level of a half-infinite crystal into each other one. Boltzmann's equation then gave what that costs a current along the face, with the crystal's own band velocities and one mean free path for all states. Nothing is fitted. Structures were relaxed in r²SCAN (with rVV10 under a sheet), in cells about 1 nm wide, but for steps and ordered layers. A learned potential first relaxed any defects and roughness, and annealed or melted any cover that was laid at random, which may have ordered. All methods share those structures. Faces and their endings were chosen by their geometry, and not by their energies. drift_lost is 0 for a face that keeps every electron's velocity along it, and 1 for a diffuse one, and it passes 1 where electrons are turned back. One minus it is the specularity that gives a thick film the same resistivity under Fuchs' boundary condition on this crystal's own Fermi surface. That isn't the one that the free-electron formula would fit, nor the share that keeps its wavevector. The added resistivity times the thickness is for one such face on a film that is much thicker than the mean free path, and doesn't depend on that path. Both are means over the current's directions in the face, unless one is named. A point defect's cross-section is the rise in drift_lost over the flat bare face's, times the area for each defect. The atoms are frozen. Left out are roughness on scales beyond the cell, any conduction by surface states or by a covering layer itself, collisions while an electron lingers at the face, and a thin film's own quantised bands. This method missed its lab check. The main method differed from 14 measured rises in resistivity of thin single-crystal films, of 6 elemental metals, by a factor of 1.8 on average (all too low), with a guessed roughness or cover and the other face diffuse. In the one magnet it was over fourfold too low. It differed from 12 measured effects of covering or roughening a face by a factor of 2.0 on average, and on differences between one metal's covers did hardly better than predicting none. Nearly all of those measurements are from one laboratory. No compound has a firm check. Earlier calculations of scattering at faces missed too. For adsorbates in eight small cells, a cutoff of 570 eV, a thicker slab and a denser self-consistent mesh each moved drift_lost by at most 1.5%, four times the summed k-points by at most 3% (but one bare face's by 7%), and a deeper and finer relaxation by at most 6%. Cells 1.5 times as wide moved it by at most 3% for four rough faces and by +13% for an oxidised one, and raised four lone adsorbates' cross-sections by 0 to 23%. A smearing of 0.2 eV can itself change a face's reflections. Quantum wave packets, in tight-binding models fitted to DFT, were run on wide unrelaxed films 4 to 10 nm thick, with a lifetime of 15 fs. Their rise over the bulk's resistivity was the following multiple of this model's for the same finite film: 1.07 to 1.4 for rough Cu(111) and Cu(100), 1.4 to 1.6 for rough Rh(111), 1.6 to 2.4 for rough Mo(100), 0.8 to 0.9 for flat Cu(111), 1.2 to 1.3 for flat Rh(111), and 1.6 to 1.9 for flat Mo(100). On flat Cu(100) they gave a rise of 2 to 4%, where this model gives under 0.5%."}], "members": [{"member": "flat and bare", "r²SCAN": 0.38, "PBEsol": 0.413, "LAK": 0.355}, {"member": "an ordered layer of H, with one on each of the face's smallest repeats", "note": "It has one in each 12.2 Å². The layer's amount and order were imposed, and its stability wasn't tested. The layer was given the face's own period, so it can change no wavevector along it, as one with a moiré or with disorder could.", "r²SCAN": 0.406, "PBEsol": 0.434, "LAK": 0.385}], "agreement": {"margin": 0.02, "all methods": {"on_each_member's_sign": {"agree": 2, "disagree": 0}, "on_each_pair's_order": {"agree": 1, "disagree": 0}}, "PBEsol against r²SCAN": {"on_each_member's_sign": {"agree": 2, "disagree": 0}, "on_each_pair's_order": {"agree": 1, "disagree": 0}, "mean_difference": 0.0305, "mean_absolute_difference_as_percent_of_the_mean_size": 7.8, "mean_absolute_difference_in_changes_between_members_as_percent_of_their_mean_size": 19.2}, "LAK against r²SCAN": {"on_each_member's_sign": {"agree": 2, "disagree": 0}, "on_each_pair's_order": {"agree": 1, "disagree": 0}, "mean_difference": -0.023, "mean_absolute_difference_as_percent_of_the_mean_size": 5.9, "mean_absolute_difference_in_changes_between_members_as_percent_of_their_mean_size": 15.4}}}]}